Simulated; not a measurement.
{"formula": "Sr2RhTaO6", "space_group": "I4/m", "property": "band gap", "method": {"name": "HSE06, without phonons or spin–orbit coupling, but for the values that name the coupling", "program": "dft"}, "notes": ["If this gap lies between the filled and the empty d levels of Rh, excitations within that shell can absorb light far below it.", "The change that spin–orbit coupling makes to the gap is from HSE06 made self-consistent with it.", "Coordinates of k are in the reciprocal axes of the conventional cell."], "structure": {"cell": {"a": 5.593, "c": 8.001}, "sites": [["Sr", "4d", 0, 0.5, 0.25], ["Rh", "2a", 0, 0, 0], ["Ta", "2b", 0, 0, 0.5], ["O", "4e", 0, 0, 0.2534], ["O", "8h", 0.2157, 0.2913, 0]], "relaxed_in": "r²SCAN", "starting_structure": "a calculated one, made by putting other elements into a structure from the Materials Project or the Crystallography Open Database and relaxing it with the learned potential PET-OMat"}, "values": {"band_gap_eV": 3.03, "gap_type": "indirect, but nearly direct", "valence_top_at": "zone-boundary point k = (0.5, 0.5, 0)", "conduction_bottom_at": "Γ", "least_direct_gap_eV": 3.05, "least_direct_gap_at": "zone-boundary point k = (0, 0, 1)", "band_gap_with_spin_orbit_eV": 2.99, "least_direct_gap_with_spin_orbit_eV": 3.0}, "ground_state": {"method": "r²SCAN", "program": "dft", "energy_above_hull_meV_per_atom": 0, "band_gap_eV": 1.56, "band_gap_with_spin_orbit_eV": 1.52, "magnetic_order": "none"}, "notes_on_the_results": {"on_the_method": {"known_error": "In our tests on 13 compounds of Ru, Rh or Os without moments, to which it gave under 2.3 eV, HSE06's gap was always wider than the measured one, by 0.35 eV on average."}}, "run_times": {"this_property": ["HSE06 single point with band energies, 2 runs (10 atoms): 7 s (3×3×3 k-mesh, bands at 2 k-points) and 15 s (4×4×4 k-mesh, bands at 3 k-points) on 16 vCPUs (AMD EPYC).", "HSE06+SOC single point with band energies (10 atoms, 3×3×3 k-mesh, bands at 2 k-points): 38 s on 16 vCPUs (AMD EPYC).", "Together these used 16 vCPU-minutes."]}}